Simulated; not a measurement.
{"formula": "Sc2In", "space_group": "P6_3/mmc", "property": "a calculation that gave no result", "of": {"calculation": "magnetocrystalline anisotropy", "settings": {"functional": "r2SCAN", "self-consistent": false}}, "method": {"name": "magnetocrystalline anisotropy, for the crystal as relaxed in r²SCAN", "program": "dft"}, "notes": ["The remaining notes are on the crystal's structure and ground state.", "r²SCAN can give a metal moments that are too large, or that the real one lacks, and can choose the wrong order."], "structure": {"cell": {"a": 5.034, "c": 6.296}, "sites": [["Sc", "2a", 0, 0, 0], ["Sc", "2c", "1/3", "2/3", 0.25], ["In", "2d", "1/3", "2/3", 0.75]], "relaxed_in": "r²SCAN", "starting_structure": "a calculated one from the Materials Project"}, "ground_state": {"method": "r²SCAN", "program": "dft", "energy_above_hull_meV_per_atom": 0, "magnetic_order": "ferromagnetic"}, "notes_on_the_results": {"notes": ["The anisotropy is not settled, since the spins' response to spin–orbit coupling could not be solved."]}, "run_times": {"this_calculation": ["r²SCAN single point with force-theorem magnetic anisotropy, stopped by an error (6 atoms, 384 k-points, spin-polarised): 23 s on 16 vCPUs (Intel Xeon)."]}}